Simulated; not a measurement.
{"series": "CH3C(O)2CHC(CH)O* + O* → CH3C(O)2CHC(C)O* + OH*, on the clean faces of conductors", "what_changes": "the face", "about": "These values are gathered from the members' own records, and the series may have further members that aren't given here. A pair of members is compared in the methods that have both. The methods disagree on it if two put it in opposite orders, each by more than any stated margin, and it's otherwise too close to tell if one is within that margin. Signs are counted likewise. A percentage is null where the mean size is within the margin. Agreement between methods doesn't show that they're right.", "quantities": [{"quantity": "the reaction's energy, in eV", "methods_and_checks": ["Plane-wave PAW DFT. rev-vdW-DF2 made the structures and vibrations, from starts that learned potentials proposed, and r²SCAN+rVV10, optB88-vdW and RPBE are single points on those structures. optB88-vdW is close kin to rev-vdW-DF2, so their agreement shows little, and RPBE has no dispersion, so it binds large fragments too weakly. A star marks what is adsorbed. Each fragment is alone in its cell on a clean face, where a film that grows is crowded and rough. Energies are electronic, with no zero-point energy unless they say so. Against 9 binding energies of H, O and small molecules on Ru, Rh and Ir, derived from measurements, the mean absolute error was 0.33 eV (29% of the mean size) in rev-vdW-DF2, 0.49 (43%) in r²SCAN+rVV10, 0.33 (29%) in optB88-vdW and 0.29 (25%) in RPBE. In rev-vdW-DF2, all of them were too strong. RPBE's error is mostly that of NH₃ and two alkanes, which it binds too weakly or not at all. In rev-vdW-DF2, 7 differences between them of over 0.2 eV (0.61 on average) were 25% off, and 100% had the right sign. So rev-vdW-DF2 missed our pass mark (0.2 eV and 25%, with differences under 50% off and 85% right in sign). Trends between faces are barely tested. No measured case had a halogen, a precursor or a large ligand, or was on Mo or a compound."], "members": [{"member": "Ir(100)", "rev-vdW-DF2": -0.01, "r²SCAN+rVV10": -0.01, "optB88-vdW": 0.04, "RPBE": -0.24}, {"member": "Mo(110)", "rev-vdW-DF2": 0.8, "r²SCAN+rVV10": 0.78, "optB88-vdW": 0.82, "RPBE": 0.83}, {"member": "Rh(100)", "rev-vdW-DF2": -0.07, "r²SCAN+rVV10": -0.08, "optB88-vdW": -0.02, "RPBE": -0.29}, {"member": "Ru(10-11)", "rev-vdW-DF2": 0.07, "r²SCAN+rVV10": -0.04, "optB88-vdW": 0.13, "RPBE": 0.1}], "agreement": {"margin": 0.05, "all methods but RPBE": {"on_each_member's_sign": {"agree": 1, "disagree": 0, "too_close_to_tell": 3}, "on_each_pair's_order": {"agree": 4, "disagree": 0, "too_close_to_tell": 2}}, "all methods": {"on_each_member's_sign": {"agree": 1, "disagree": 0, "too_close_to_tell": 3}, "on_each_pair's_order": {"agree": 3, "disagree": 0, "too_close_to_tell": 3}}, "r²SCAN+rVV10 against rev-vdW-DF2": {"on_each_member's_sign": {"agree": 2, "disagree": 0, "too_close_to_tell": 2}, "on_each_pair's_order": {"agree": 4, "disagree": 0, "too_close_to_tell": 2}, "mean_difference": -0.035, "mean_absolute_difference_as_percent_of_the_mean_size": 14.7, "mean_absolute_difference_in_changes_between_members_as_percent_of_their_mean_size": 12.6}, "optB88-vdW against rev-vdW-DF2": {"on_each_member's_sign": {"agree": 2, "disagree": 0, "too_close_to_tell": 2}, "on_each_pair's_order": {"agree": 6, "disagree": 0}, "mean_difference": 0.045, "mean_absolute_difference_as_percent_of_the_mean_size": 18.9, "mean_absolute_difference_in_changes_between_members_as_percent_of_their_mean_size": 4.5}, "RPBE against rev-vdW-DF2": {"on_each_member's_sign": {"agree": 3, "disagree": 0, "too_close_to_tell": 1}, "on_each_pair's_order": {"agree": 5, "disagree": 0, "too_close_to_tell": 1}, "mean_difference": -0.0975, "mean_absolute_difference_as_percent_of_the_mean_size": 53.7, "mean_absolute_difference_in_changes_between_members_as_percent_of_their_mean_size": 38.3}}}, {"quantity": "the barrier, as the rise from the reactants to the highest of them, the top and the products, in eV", "methods_and_checks": ["Plane-wave PAW DFT. rev-vdW-DF2 made the structures and vibrations, from starts that learned potentials proposed, and r²SCAN+rVV10, optB88-vdW and RPBE are single points on those structures. optB88-vdW is close kin to rev-vdW-DF2, so their agreement shows little, and RPBE has no dispersion, so it binds large fragments too weakly. A star marks what is adsorbed. Each fragment is alone in its cell on a clean face, where a film that grows is crowded and rough. Energies are electronic, with no zero-point energy unless they say so. Against 15 barriers of small molecules on Ru, Rh, Ir and NiAl, derived from measurements (three are those of functionals that match molecular beams, one of them RPBE), the mean absolute error was 0.41 eV (46% of the mean size) in rev-vdW-DF2, 0.50 (55%) in r²SCAN+rVV10, 0.35 (39%) in optB88-vdW and 0.16 (18%) in RPBE. On average rev-vdW-DF2 put the 7 from the gas 0.56 eV (77%) too low, the 5 splittings on the surface 0.29 eV (31%) too low and the 3 recombinations 0.28 eV (22%) too high. In rev-vdW-DF2, 29 differences between them of over 0.2 eV (0.87 on average) were 58% off, and 86% had the right sign. So rev-vdW-DF2 missed our pass mark (0.2 eV and 25%, with differences under 50% off and 85% right in sign). RPBE met it. Trends between faces are barely tested. No measured case had a halogen, a precursor or a large ligand, or was on Mo or a silicide."], "members": [{"member": "Ir(100)", "rev-vdW-DF2": 1.0, "r²SCAN+rVV10": 1.05, "optB88-vdW": 1.06, "RPBE": 1.1}, {"member": "Mo(110)", "rev-vdW-DF2": 1.39, "r²SCAN+rVV10": 1.34, "optB88-vdW": 1.45, "RPBE": 1.48}, {"member": "Rh(100)", "rev-vdW-DF2": 1.05, "r²SCAN+rVV10": 1.15, "optB88-vdW": 1.08, "RPBE": 1.07}, {"member": "Ru(10-11)", "rev-vdW-DF2": 1.66, "r²SCAN+rVV10": 1.65, "optB88-vdW": 1.69, "RPBE": 1.68}], "agreement": {"margin": 0.05, "all methods but RPBE": {"on_each_member's_sign": {"agree": 4, "disagree": 0}, "on_each_pair's_order": {"agree": 5, "disagree": 0, "too_close_to_tell": 1}}, "all methods": {"on_each_member's_sign": {"agree": 4, "disagree": 0}, "on_each_pair's_order": {"agree": 5, "disagree": 0, "too_close_to_tell": 1}}, "r²SCAN+rVV10 against rev-vdW-DF2": {"on_each_member's_sign": {"agree": 4, "disagree": 0}, "on_each_pair's_order": {"agree": 5, "disagree": 0, "too_close_to_tell": 1}, "mean_difference": 0.0225, "mean_absolute_difference_as_percent_of_the_mean_size": 4.1, "mean_absolute_difference_in_changes_between_members_as_percent_of_their_mean_size": 22.0}, "optB88-vdW against rev-vdW-DF2": {"on_each_member's_sign": {"agree": 4, "disagree": 0}, "on_each_pair's_order": {"agree": 5, "disagree": 0, "too_close_to_tell": 1}, "mean_difference": 0.045, "mean_absolute_difference_as_percent_of_the_mean_size": 3.5, "mean_absolute_difference_in_changes_between_members_as_percent_of_their_mean_size": 5.2}, "RPBE against rev-vdW-DF2": {"on_each_member's_sign": {"agree": 4, "disagree": 0}, "on_each_pair's_order": {"agree": 5, "disagree": 0, "too_close_to_tell": 1}, "mean_difference": 0.0575, "mean_absolute_difference_as_percent_of_the_mean_size": 4.5, "mean_absolute_difference_in_changes_between_members_as_percent_of_their_mean_size": 13.4}}}]}